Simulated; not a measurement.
{"formula": "LaYO3", "space_group": "P2_1/m", "property": "infrared spectrum", "method": {"name": "r²SCAN, from the harmonic vibrations at Γ and the Born charges", "program": "dft", "known_error": "In our tests of r²SCAN on 200 measured infrared and Raman lines of 41 crystals, half of the frequencies were within 1.6% and nine in ten within 7%, soft ones worst, but no intensity was compared with a measurement."}, "notes": ["By symmetry, the optical modes are 10Ag + 5Bg, seen in Raman spectra alone; and 4Au + 8Bu, seen in infrared spectra alone.", "Only a few kinds of bond are examined in naming a mode's motion, so it may also stretch others.", "The lines are at their harmonic, transverse frequencies. Stability away from Γ wasn't calculated. Intensities are areas, averaged over directions and for a mole of the formula as it's written. A relative one has the largest as 100, and is null where symmetry forbids the line. Brackets give the direction of the field that is absorbed. Only the main shares of the kinetic energy are given.", "The remaining notes are on the crystal's structure and ground state.", "The gap in r²SCAN is typically 20 to 30% too narrow, by our tests."], "caution": "Some of these results are doubtful; see the notes after them.", "structure": {"cell": {"a": 5.818, "b": 3.965, "c": 8.258, "beta": 100.87}, "sites": [["La", "2e", 0.2248, 0.25, 0.3928], ["Y", "2e", 0.3946, 0.25, 0.833], ["O", "2e", 0.0651, 0.25, 0.6587], ["O", "2e", 0.4341, 0.25, 0.1156], ["O", "2e", 0.5532, 0.25, 0.6183]], "relaxed_in": "r²SCAN", "starting_structure": "a calculated one from the Alexandria database"}, "values": {"infrared_active_lines": 12, "strongest_line_cm-1": 332, "its_intensity_km_per_mol": 889, "total_intensity_km_per_mol": 4000, "highest_polar_longitudinal_frequency_cm-1": 610, "lines": [{"frequency_cm-1": 93, "symmetry": "Ag", "relative_intensity": null, "raman_active": true, "kinetic_energy": "Y 48%, La 33%, O 19%"}, {"frequency_cm-1": 114, "symmetry": "Bg", "relative_intensity": null, "raman_active": true, "kinetic_energy": "La 92%"}, {"frequency_cm-1": 115, "symmetry": "Au (∥ b)", "relative_intensity": 2, "raman_active": false, "kinetic_energy": "Y 52%, La 42%"}, {"frequency_cm-1": 125, "symmetry": "Ag", "relative_intensity": null, "raman_active": true, "kinetic_energy": "La 83%"}, {"frequency_cm-1": 126, "symmetry": "Bu (⊥ b)", "relative_intensity": 14, "raman_active": false, "kinetic_energy": "La 40%, Y 32%, O 28%"}, {"frequency_cm-1": 158, "symmetry": "Bg", "relative_intensity": null, "raman_active": true, "kinetic_energy": "Y 80%"}, {"frequency_cm-1": 180, "symmetry": "Bu (⊥ b)", "relative_intensity": 9, "raman_active": false, "kinetic_energy": "La 43%, Y 36%, O 21%"}, {"frequency_cm-1": 196, "symmetry": "Au (∥ b)", "relative_intensity": 27, "raman_active": false, "kinetic_energy": "O 96%"}, {"frequency_cm-1": 203, "symmetry": "Ag", "relative_intensity": null, "raman_active": true, "kinetic_energy": "La 63%, Y 21%, O 16%"}, {"frequency_cm-1": 209, "symmetry": "Bu (⊥ b)", "relative_intensity": 35, "raman_active": false, "kinetic_energy": "O 89%"}, {"frequency_cm-1": 231, "symmetry": "Bg", "relative_intensity": null, "raman_active": true, "kinetic_energy": "O 91%"}, {"frequency_cm-1": 231, "symmetry": "Ag", "relative_intensity": null, "raman_active": true, "kinetic_energy": "Y 55%, O 31%"}, {"frequency_cm-1": 269, "symmetry": "Ag", "relative_intensity": null, "raman_active": true, "kinetic_energy": "O 75%, Y 21%"}, {"frequency_cm-1": 301, "symmetry": "Ag", "relative_intensity": null, "raman_active": true, "kinetic_energy": "O 86%"}, {"frequency_cm-1": 320, "symmetry": "Bu (⊥ b)", "relative_intensity": 64, "raman_active": false, "kinetic_energy": "O 68%, Y 29%"}, {"frequency_cm-1": 332, "symmetry": "Au (∥ b)", "relative_intensity": 100, "raman_active": false, "kinetic_energy": "O 91%"}, {"frequency_cm-1": 363, "symmetry": "Bu (⊥ b)", "relative_intensity": 60, "raman_active": false, "kinetic_energy": "O 85%", "motion": "stretches Y–O"}, {"frequency_cm-1": 382, "symmetry": "Ag", "relative_intensity": null, "raman_active": true, "kinetic_energy": "O 84%, Y 15%"}, {"frequency_cm-1": 410, "symmetry": "Ag", "relative_intensity": null, "raman_active": true, "kinetic_energy": "O 99%", "motion": "stretches Y–O"}, {"frequency_cm-1": 414, "symmetry": "Bu (⊥ b)", "relative_intensity": 92, "raman_active": false, "kinetic_energy": "O 81%, Y 18%", "motion": "stretches Y–O"}, {"frequency_cm-1": 419, "symmetry": "Bg", "relative_intensity": null, "raman_active": true, "kinetic_energy": "O 97%"}, {"frequency_cm-1": 435, "symmetry": "Au (∥ b)", "relative_intensity": 39, "raman_active": false, "kinetic_energy": "O 90%", "motion": "stretches Y–O"}, {"frequency_cm-1": 463, "symmetry": "Ag", "relative_intensity": null, "raman_active": true, "kinetic_energy": "O 94%", "motion": "stretches Y–O"}, {"frequency_cm-1": 482, "symmetry": "Bg", "relative_intensity": null, "raman_active": true, "kinetic_energy": "O 96%", "motion": "stretches Y–O"}, {"frequency_cm-1": 499, "symmetry": "Bu (⊥ b)", "relative_intensity": 0, "raman_active": false, "kinetic_energy": "O 94%"}, {"frequency_cm-1": 575, "symmetry": "Bu (⊥ b)", "relative_intensity": 8, "raman_active": false, "kinetic_energy": "O 99%", "motion": "stretches Y–O"}, {"frequency_cm-1": 599, "symmetry": "Ag", "relative_intensity": null, "raman_active": true, "kinetic_energy": "O 92%", "motion": "stretches Y–O"}]}, "ground_state": {"method": "r²SCAN", "program": "dft", "energy_above_hull_meV_per_atom": 97, "magnetic_order": "none"}, "notes_on_the_results": {"notes": ["The second strongest line, at 414 cm⁻¹, is 92% as strong as the strongest, so a small error could make them change places.", "The Born charges, as means over directions and each element's atoms, are 3.86 for La, 3.32 for Y and −2.39 for O. A line's dipole needn't follow from the mean Born charges, since their principal values run from 2.95 to 4.44 for La, from 2.46 to 4.21 for Y and from −3.01 to −1.25 for O.", "The remaining notes are on the crystal's structure and ground state.", "Another structure of this formula, one from the Materials Project in space group Pnma, lies 81 meV per atom below the crystal."]}, "run_times": {"this_property": ["r²SCAN DFPT Γ-point phonons, permittivity and Born charges with their ground state (10 atoms, 48 k-points, further k-points of its own for the field's response): 22 s on 16 vCPUs (AMD EPYC)."]}}